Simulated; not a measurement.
{"formula": "Ba8PtIn2", "space_group": "C2/m", "property": "Bader charges", "method": {"name": "r²SCAN, with Bader's analysis of the density", "program": "our DFT code", "known_error": "In our tests on over 100 crystals, our DFT code's and VASP's mean charges of an element differed by 0.01 e in the median, and by about 0.3 e at most, in perchlorates, where our DFT code's match a calculation with all the electrons."}, "notes": ["Sites are numbered by element in the order of the structure's list, and are given only where an element's atoms differ by 0.05 e or more.", "A Bader charge is not an oxidation state: in a salt it's usually smaller, and in an alloy it also counts how the atoms share the space.", "Our own script averages the atoms' charges, and gives any maximum of the density on a bond between two like atoms of a non-metal or metalloid to those atoms.", "Electrons between the atoms, as in an electride, count as an atom's unless the density has a maximum there.", "The values leave out spin–orbit coupling."], "caution": "The crystal's structure or ground state is in some doubt; see the notes after the results.", "values": {"mean_charges_e": {"Ba": 0.84, "Pt": -2.33, "In": -2.18}, "charges_of_unlike_sites_e": {"Ba1": 0.76, "Ba2": 0.92, "Ba3": 0.83, "Ba4": 0.84}, "mean_basin_volumes_Å3": {"Ba": 37.9, "Pt": 50.8, "In": 62.9}}, "structure": {"cell": {"a": 20.993, "b": 6.031, "c": 7.996, "beta": 108.59}, "sites": [["Ba", "4i", 0.095, 0, 0.4], ["Ba", "4i", 0.1486, 0, 0.9465], ["Ba", "4i", 0.286, 0, 0.7146], ["Ba", "4i", 0.4768, 0, 0.2073], ["Pt", "2a", 0, 0, 0], ["In", "4i", 0.3193, 0, 0.2984]], "relaxed_in": "r²SCAN", "starting_structure": "a calculated one from the Alexandria database"}, "ground_state": {"method": "r²SCAN", "program": "our DFT code", "energy_above_hull_meV_per_atom": 64, "magnetic_order": "ferromagnetic", "kind_of_order_is_decided_in_this_method": false}, "notes_on_the_results": {"notes": ["The remaining notes are on the crystal's structure and ground state.", "The magnetic order is undecided, since a rougher run with opposed spins, which are slight within the atomic spheres, ended near or below parallel spins and wasn't followed up. DFT often gives a metal weak moments that the real one lacks, so this one's may not be real."]}, "run_times": {"this_property": ["Our DFT code, r²SCAN single point with Bader charges (11 atoms, 200 k-points, spin-polarised): 3.5 min on 16 vCPUs (Intel Xeon)."]}}